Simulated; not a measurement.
{"formula": "SrZn3", "space_group": "Cmcm", "property": "orbital make-up of the electronic states", "method": {"name": "r²SCAN, with Löwdin's projections of the states", "program": "our DFT code", "known_error": "In our tests on 61 crystals, our DFT code and VASP agreed within 0.05 eV on a centre and 1 point on a share nine times in ten, but another choice of orbitals often changes a share by 10 to 60% of itself, and typically moves a centre by 0.1 eV, or by 0.3 for an early metal's d and 0.7 for a metal's p."}, "notes": ["Our DFT code projects the states on free atoms' orbitals, made orthogonal by Löwdin's method, and our own script averages over energy, so counts and shares are approximate.", "A shell's centre is the mean energy of the middle 80% of its filled states, over all its element's atoms, and its marks are the means around their 10% and 90% points. Its count includes its share of the bonds, so a formally empty shell has one too.", "In our tests against measurement (in arXiv:1505.05245 and arXiv:2007.11150), r²SCAN put the d states of Zn and Cd 1.6 to 3.2 eV too high.", "Energies are from the Fermi level, and states are counted down to −17 eV. A shell may have gaps between its marks, so its centre is a mean and needn't be a level. Weight in a distant band can pull a mark far out, and the centre too.", "Densities of states are of both spins, and are converged to about 5%, except beside narrow peaks and in dips. Those at the Fermi level are averaged over about 0.1 eV, so beside a steep edge they take in its tail.", "The empty d shell of Sr is projected on for the shares, and not for the counts.", "The d shell of Sr is wide enough to take in part of the neighbours' states, so its weight at the Fermi level can be too high."], "caution": "Some of these results are doubtful; see the notes after them.", "structure": {"cell": {"a": 4.174, "b": 11.365, "c": 7.311}, "sites": [["Sr", "4c", 0, 0.0414, 0.25], ["Zn", "4c", 0, 0.7621, 0.25], ["Zn", "8f", 0, 0.3221, 0.0662]], "relaxed_in": "r²SCAN", "starting_structure": "a calculated one from the Alexandria database"}, "values": {"filled_shells": {"Zn 3d": {"electrons_per_atom": 10.0, "centre_eV": -7.46, "lower_mark_eV": -8.1, "upper_mark_eV": -7.0}}, "states_at_the_fermi_level_per_eV_per_atom": 0.41, "mean_states_per_eV_per_atom_in_ranges_from_the_fermi_level": {"−1.5 to 0 eV": 0.43, "−0.3 to 0 eV": 0.42, "0 to 0.3 eV": 0.39, "0 to 1.5 eV": 0.35}, "shares_at_the_fermi_level_percent": {"Sr 4d": 42, "Zn 3d": 1, "the rest": 57}, "states_at_the_fermi_level_per_eV_per_atom_of_its_element": {"Sr 4d": 0.69, "Zn 3d": 0.006}}, "ground_state": {"method": "r²SCAN", "program": "our DFT code", "energy_above_hull_meV_per_atom": 18, "magnetic_order": "none"}, "notes_on_the_results": {"notes": ["Within 1.5 eV of the Fermi level the density of states, per eV and atom and averaged over about 0.1 eV, is highest (0.50) at −0.45 eV. Within 1.5 eV of the Fermi level it is lowest (0.26) at +1.15 eV.", "The rest of the states lies in shells that aren't named, such as most elements' outer s, or in no orbital, as between the atoms. At the Fermi level it is so large that the named shells are a poor description. Most metals' empty p shells aren't projected on, so their neighbours' counts and shares take in part of that weight."]}, "run_times": {"this_property": ["Our DFT code, r²SCAN single point with density of states, 2 runs (8 atoms, 405 k-points, 2,601-point k-mesh for the density of states): 31 to 36 s each on 16 vCPUs (Intel Xeon).", "Of these, the runs added for the analysis of the shells (methods run: r²SCAN) used 8.3 vCPU-minutes.", "Of these, the runs added for the analysis of the Fermi level (methods run: r²SCAN) used 9.6 vCPU-minutes.", "A calculation may also rest on runs that weren't added for it."]}}